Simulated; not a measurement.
{"formula": "CuMnO2", "space_group": "C2/m", "property": "relaxed structure and ground state", "method": {"name": "optB86b-vdW", "program": "VASP 6.6.1", "in_general": "The crystal is relaxed with density functional theory in VASP, a plane-wave PAW code, using optB86b-vdW, a nonlocal van der Waals functional, with spin. DFT starts from a learned potential's guess (PET-MAD or PET-OMat) where that lies near the starting structure, and from the starting structure too where the guess goes far. A few collinear magnetic orders are tried wherever a moment survives, and the relaxation keeps the starting symmetry unless such an order lowers it. All this is at 0 K, for perfectly ordered crystals, without zero-point energy, spin–orbit coupling or a Hubbard U. VASP gives the energies, forces and stresses, and our own optimiser moves the atoms and the cell, with the stress corrected for the finite cutoff.", "caveats": ["This functional's exchange is a GGA's, which makes a magnetic insulator's gap far too narrow, or closes it. In our test rev-vdW-DF2 gave NiCl₂ 1.0 eV, where HSE06 gave 4.2."]}, "notes": ["This functional's exchange is a GGA's, which makes a magnetic insulator's gap far too narrow, or closes it. In our test rev-vdW-DF2 gave NiCl₂ 1.0 eV, where HSE06 gave 4.2."], "values": {"volume_Å3_per_atom": 11.42, "density_g_per_cm3": 5.47, "formation_energy_eV_per_atom": -1.339, "band_gap_eV": 0.5, "least_direct_gap_eV": 0.72, "magnetic_order": "antiferromagnetic", "net_spin_moment_μB_per_formula_unit": 0.0, "largest_atomic_spin_moment_μB": 3.09}, "structure": {"cell": {"a": 5.555, "b": 2.866, "c": 5.905, "beta": 103.53}, "sites": [["Cu", "2a", 0, 0, 0], ["Mn", "2d", 0, 0.5, 0.5], ["O", "4i", 0.0938, 0, 0.32]], "relaxed_in": "optB86b-vdW", "starting_structure": "a calculated one from the Materials Project", "before_relaxation": {"space_group": "C2/m", "cell": {"a": 5.575, "b": 2.893, "c": 5.875, "beta": 103.97}, "sites": [["Cu", "2a", 0, 0, 0], ["Mn", "2d", 0, 0.5, 0.5], ["O", "4i", 0.095, 0, 0.32]]}}, "notes_on_the_results": {"notes": ["Relaxed CuMnO₂: space group C2/m, 4 atoms in the primitive cell, 11.42 Å³ per atom, 5.47 g/cm³", "Neighbours: Cu has 2 O at 1.84 Å (180° apart) and 2 Cu at 2.87 Å. Mn has 6 O (4 at 1.93 and 2 at 2.26 Å) [MnO₆ octahedron, uneven bonds, angles 84 to 96°]. O has 1 Cu at 1.84 Å and 3 Mn (2 at 1.93 and 1 at 2.26 Å). The shortest Mn–Mn distance is 2.87 Å and Cu–Mn 3.28 Å.", "Formation energy: −1.339 eV per atom, from fcc Cu (space group Fm-3m), antiferromagnetic γ-Mn (space group I4/mmm, not its usual form) and O₂ molecules.", "Magnetism: antiferromagnetic, with no net moment. Spins are opposed in all of the Mn–Mn pairs at 2.87 Å and in half at 3.13 Å. The spins form alternating (110) layers, 2.5 Å apart. The moments within atomic spheres, whose radii are about 0.4 of each atom's shortest bond and so grow with it, are Mn ±3.09, O ±0.04 μB.", "This is the lowest state found from 12 collinear starts. On the structure relaxed from parallel spins, rougher runs with fewer k-points give the states these energies in meV per Mn, by the share of Mn–Mn pairs that are opposed: this order (all at 2.89 Å, half at 3.14 Å, all at 5.58 Å and none at 5.89 Å), −86; all at 2.89 Å, half at 3.14 Å, all at 5.58 Å and all at 5.89 Å, −85; all at 2.89 Å, half at 3.14 Å, none at 5.58 Å and none at 5.89 Å, −82; all at 2.89 Å, half at 3.14 Å, none at 5.58 Å and all at 5.89 Å, −78; parallel, 0. With each relaxed and with the full k-points, this state lies 94 meV per Mn below parallel spins. The list leaves out further states, from −29 up. In the list, the state at 0 is a metal.", "This order strains the crystal by up to 0.6%, which is averaged out in the structure above.", "Band gap (optB86b-vdW): 0.50 eV, indirect. The least direct gap is 0.72 eV. That is in the zone of the magnetic cell, which is twice as large as the crystal's primitive cell and folds its bands."]}, "run_times": {"this_calculation": ["VASP, optB86b-vdW single point, 18 runs (spin-polarised): from 24 s (4 atoms, 108 k-points, light settings) to 4.1 min (8 atoms, 150 k-points, light settings) on 16 vCPUs, summing to 24 min.", "VASP, optB86b-vdW single point, 3 runs (16 atoms, spin-polarised, light settings): from 2.2 min (75 k-points) to 4.0 min (98 k-points) on 32 vCPUs (AMD EPYC), summing to 9.3 min.", "The learned potential PET-OMat, finite-difference Hessian to precondition DFT's relaxation, 3 runs: from 9 s (4 atoms) to 9 s (8 atoms) on 4 vCPUs (AMD EPYC), summing to 27 s.", "VASP, optB86b-vdW relaxation, 3 runs (spin-polarised): from 4.3 min (4 atoms, 400 k-points, 4 steps) to 13 min (4 atoms, 2,400 k-points, 3 steps) on 16 vCPUs, summing to 23 min.", "VASP, optB86b-vdW single point with band energies (8 atoms, 240 k-points, bands at 813 k-points, spin-polarised): 7.2 min on 16 vCPUs (AMD EPYC).", "Together these used 19 vCPU-hours."]}}